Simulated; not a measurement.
{"formula": "Fe4AlGe", "space_group": "Pmc2_1", "property": "magnetocrystalline anisotropy and orbital moments", "method": {"name": "r²SCAN with spin–orbit coupling, in the projected form, by second variation, summed by tetrahedra, without the spins' canting", "program": "dft", "known_error": "On 20 ferromagnetic metals in our tests, given their measured structures and orders, it had the measured easy direction for 16 and the anisotropy constant within a factor of two for 10, but another order can reverse its sign. r²SCAN has no unique form for spins that can tilt. On 60 random magnets with small cells, in the DFT code but with smearing, older PAW data and coarser k-meshes, the spin–orbit part in its multicollinear form, which we trust less, differed from the projected form's by a median of 21%, and had the other sign for 6."}, "notes": ["The anisotropy field is 2K/M, the magnetic hardness is √(K/μ₀M²), and the bound on the energy product is for a coercivity as large as that field.", "The anisotropy is for 0 K, and includes the dipolar energy. We haven't tested the orbital moments against measurements.", "An element's sites are numbered as they come in the structure.", "The remaining notes are on the crystal's structure and ground state.", "r²SCAN puts the magnetic metals Cr, Fe and Co too low in energy beside many of their compounds, so one that has been made can seem unstable, most of all where that element is among its competing phases.", "r²SCAN can give a metal moments that are too large, or that the real one lacks, and can choose the wrong order."], "structure": {"cell": {"a": 4.053, "b": 7.29, "c": 5.039}, "sites": [["Fe", "2a", 0, 0.0151, 0], ["Fe", "2a", 0, 0.341, 0.1414], ["Fe", "2b", 0.5, 0.1519, 0.7954], ["Fe", "2b", 0.5, 0.4815, 0.9372], ["Al", "2a", 0, 0.3265, 0.6511], ["Ge", "2b", 0.5, 0.1825, 0.2925]], "relaxed_in": "r²SCAN", "starting_structure": "a guess, made by putting other elements into another crystal's structure, and relaxing or resizing it with learned potentials"}, "values": {"anisotropy_constant_MJ_per_m3": 0.12, "anisotropy_energy_meV_per_magnetic_atom": 0.014, "easy_axis": "b", "hard_axis": "c", "direction_is_clear_of_the_k_point_error": true, "anisotropy_field_T": 0.19, "magnetic_hardness_parameter": 0.25, "bound_on_the_energy_product_kJ_per_m3": 204, "spin_magnetisation_T": 1.53, "orbital_moments_μB": {"spins along b": {"Fe1": 0.055, "Fe2": 0.058, "Fe3": 0.056, "Fe4": 0.056, "Al": -0.001}, "spins along a": {"Fe1": 0.05, "Fe2": 0.052, "Fe3": 0.052, "Fe4": 0.054, "Al": -0.002}}}, "ground_state": {"method": "r²SCAN", "program": "dft", "energy_above_hull_meV_per_atom": 49, "magnetic_order": "ferromagnetic"}, "notes_on_the_results": {"notes": ["Spin–orbit coupling is added to the collinear state by second variation. In r²SCAN the spin moments within atomic spheres are Fe1 2.76, Fe2 2.34, Fe3 2.45, Fe4 2.72, Al −0.09, Ge −0.06 μB.", "The easiest direction is b. Spins along a cost 0.0136 meV per magnetic atom more, and along c, the hardest, 0.0665. The barrier between the first two is K = 0.117 MJ/m³, to within about 0.036 from the k-points and how they are summed.", "In meV per magnetic atom, the energy along a less that along b is made of +0.0234 from spin–orbit coupling in second variation with smearing, −0.0017 from removing the smearing and −0.0081 from the dipolar fields between the atoms (without a sample's shape). Half the change in each element's spin–orbit energy is Fe +0.0303, Al −0.0004, Ge −0.0069. That splits what two elements cause together equally between them, and would add up to the first part if second order were exact.", "Orbital moments are means over a site's atoms, projected on orthogonalised (Löwdin) atomic orbitals, in second variation, and positive where parallel to the atom's spin.", "The dipolar part is summed over the spin density of the run without spin–orbit coupling. It leaves out each atom's field on itself, taking an atom to be all the points that lie nearest to it. With touching spheres as the atoms, it would be −0.0078 meV per magnetic atom, in place of −0.0081.", "In its projected form, r²SCAN sees the spin density only along the direction that is being tested, so a tilt of the spins away from that direction has no exchange field. Symmetry lets the spins cant when they lie along some of these directions. The projected form leaves out the energy of that canting, which can exceed the whole anisotropy, and reverse its sign.", "The finest k-mesh has 2,560 points. The directions' energies are summed on it by tetrahedra, which have no smearing but converge more slowly with the k-mesh. The density, the spin and orbital moments and the elements' shares have a Gaussian smearing of 0.1 eV. The PAW data and the cutoff, of 561 eV, are the defaults of the DFT code."]}, "run_times": {"this_property": ["r²SCAN single point (12 atoms, 320 k-points, spin-polarised): 54 s on 8 vCPUs (Intel Xeon).", "NumPy and SciPy, dipolar sum over the spin density: 6 s on 8 vCPUs (Intel Xeon).", "r²SCAN single point with force-theorem magnetic anisotropy, continued from the converged state (12 atoms, 320 k-points, 2,560-point k-mesh for the non-self-consistent bands, spin-polarised): 11 min on 8 vCPUs (Intel Xeon).", "Together these used 93 vCPU-minutes."]}}